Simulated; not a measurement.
{"formula": "C10H19N2O4P", "space_group": "P2_1", "property": "electric field gradients and quadrupole couplings", "method": {"name": "r²SCAN+rVV10", "program": "dft", "known_error": "In our tests on 74 crystals, 83 quadrupole couplings of various elements lay typically 10% from the measured ones, and within 25% four times in five, though small ones can be far off."}, "notes": ["The gradients are for atoms at rest. Vzz is the tensor's principal value of largest size. A coupling is the size of eQVzz/h, for the isotope's tabulated quadrupole moment Q (Stone, IAEA, INDC(NDS)-0833, 2021). A site's number counts its element's sites in the structure's order.", "Our tests had no ²H, and no ¹⁴N in a molecule. Where water or a CH₃, NH₃ or NH₄ group turns, a measured coupling is an average, and can be far smaller.", "The remaining notes are on the crystal's structure and ground state.", "In a crystal of molecules, the gap in r²SCAN+rVV10 was typically 35 to 45% narrower than by G₀W₀ in our tests."], "caution": "Some of these results are doubtful; see the notes after them.", "structure": {"cell": {"a": 10.233, "b": 5.968, "c": 10.627, "beta": 103.05}, "sites": [["C", "2a", 0.0003, 0, 0.3547], ["C", "2a", 0.044, 0.2244, 0.31], ["C", "2a", 0.0526, 0.2119, 0.1673], ["C", "2a", 0.0942, 0.4357, 0.1227], ["C", "2a", 0.1766, 0.2994, 0.3957], ["C", "2a", 0.324, 0.7939, 0.6506], ["C", "2a", 0.3915, 0.5702, 0.6931], ["C", "2a", 0.4636, 0.8615, 0.1218], ["C", "2a", 0.4733, 0.5848, 0.8335], ["C", "2a", 0.4772, 0.4921, 0.6017], ["H", "2a", 0.0124, 0.5138, 0.5463], ["H", "2a", 0.033, 0.8504, 0.6866], ["H", "2a", 0.0474, 0.6726, 0.8918], ["H", "2a", 0.0941, 0.4426, 0.707], ["H", "2a", 0.0756, 0.8708, 0.3528], ["H", "2a", 0.1299, 0.8891, 0.1408], ["H", "2a", 0.1723, 0.298, 0.4973], ["H", "2a", 0.2037, 0.4687, 0.3715], ["H", "2a", 0.2366, 0.1514, 0.9359], ["H", "2a", 0.2563, 0.1853, 0.3843], ["H", "2a", 0.2561, 0.7787, 0.5555], ["H", "2a", 0.2666, 0.8542, 0.7189], ["H", "2a", 0.3144, 0.4437, 0.6951], ["H", "2a", 0.3984, 0.9223, 0.6439], ["H", "2a", 0.4042, 0.6257, 0.8957], ["H", "2a", 0.4367, 0.4071, 0.1439], ["H", "2a", 0.4172, 0.4792, 0.5032], ["H", "2a", 0.4427, 0.1121, 0.3987], ["H", "2a", 0.4776, 0.8281, 0.3711], ["P", "2a", 0.267, 0.1491, 0.0705], ["O", "2a", 0.0385, 0.6125, 0.1337], ["O", "2a", 0.2003, 0.4202, 0.0722], ["O", "2a", 0.3339, 0.8781, 0.0708], ["O", "2a", 0.4761, 0.1843, 0.8676], ["N", "2a", 0.1522, 0.0556, 0.143], ["N", "2a", 0.4153, 0.2406, 0.1466]], "relaxed_in": "r²SCAN+rVV10", "starting_structure": "a measured one from the Crystallography Open Database"}, "values": {"sites": {"C1": {"Vzz_1e21_V_per_m2": 0.49, "asymmetry": 0.21}, "C2": {"Vzz_1e21_V_per_m2": 0.78, "asymmetry": 0.77}, "C3": {"Vzz_1e21_V_per_m2": 2.42, "asymmetry": 0.28}, "C4": {"Vzz_1e21_V_per_m2": 3.81, "asymmetry": 0.9}, "C5": {"Vzz_1e21_V_per_m2": 0.45, "asymmetry": 0.8}, "C6": {"Vzz_1e21_V_per_m2": 0.52, "asymmetry": 0.18}, "C7": {"Vzz_1e21_V_per_m2": 0.77, "asymmetry": 0.77}, "C8": {"Vzz_1e21_V_per_m2": 3.82, "asymmetry": 0.91}, "C9": {"Vzz_1e21_V_per_m2": 2.46, "asymmetry": 0.29}, "C10": {"Vzz_1e21_V_per_m2": 0.48, "asymmetry": 0.53}, "H1": {"Vzz_1e21_V_per_m2": 2.82, "asymmetry": 0.03, "isotope": "2H", "quadrupole_coupling_size_MHz": 0.195, "highest_NQR_line_MHz": 0.147}, "H2": {"Vzz_1e21_V_per_m2": 2.69, "asymmetry": 0.02, "isotope": "2H", "quadrupole_coupling_size_MHz": 0.186, "highest_NQR_line_MHz": 0.14}, "H3": {"Vzz_1e21_V_per_m2": 2.57, "asymmetry": 0.05, "isotope": "2H", "quadrupole_coupling_size_MHz": 0.178, "highest_NQR_line_MHz": 0.135}, "H4": {"Vzz_1e21_V_per_m2": 2.8, "asymmetry": 0.03, "isotope": "2H", "quadrupole_coupling_size_MHz": 0.194, "highest_NQR_line_MHz": 0.147}, "H5": {"Vzz_1e21_V_per_m2": 2.79, "asymmetry": 0.03, "isotope": "2H", "quadrupole_coupling_size_MHz": 0.193, "highest_NQR_line_MHz": 0.146}, "H6": {"Vzz_1e21_V_per_m2": 3.17, "asymmetry": 0.19, "isotope": "2H", "quadrupole_coupling_size_MHz": 0.219, "highest_NQR_line_MHz": 0.174}, "H7": {"Vzz_1e21_V_per_m2": 2.83, "asymmetry": 0.03, "isotope": "2H", "quadrupole_coupling_size_MHz": 0.196, "highest_NQR_line_MHz": 0.148}, "H8": {"Vzz_1e21_V_per_m2": 2.79, "asymmetry": 0.03, "isotope": "2H", "quadrupole_coupling_size_MHz": 0.192, "highest_NQR_line_MHz": 0.146}, "H9": {"Vzz_1e21_V_per_m2": 1.72, "asymmetry": 0.07, "isotope": "2H", "quadrupole_coupling_size_MHz": 0.119, "highest_NQR_line_MHz": 0.091}, "H10": {"Vzz_1e21_V_per_m2": 2.83, "asymmetry": 0.03, "isotope": "2H", "quadrupole_coupling_size_MHz": 0.195, "highest_NQR_line_MHz": 0.148}, "H11": {"Vzz_1e21_V_per_m2": 2.82, "asymmetry": 0.03, "isotope": "2H", "quadrupole_coupling_size_MHz": 0.195, "highest_NQR_line_MHz": 0.147}, "H12": {"Vzz_1e21_V_per_m2": 2.8, "asymmetry": 0.03, "isotope": "2H", "quadrupole_coupling_size_MHz": 0.193, "highest_NQR_line_MHz": 0.147}, "H13": {"Vzz_1e21_V_per_m2": 2.69, "asymmetry": 0.02, "isotope": "2H", "quadrupole_coupling_size_MHz": 0.186, "highest_NQR_line_MHz": 0.14}, "H14": {"Vzz_1e21_V_per_m2": 2.79, "asymmetry": 0.03, "isotope": "2H", "quadrupole_coupling_size_MHz": 0.193, "highest_NQR_line_MHz": 0.146}, "H15": {"Vzz_1e21_V_per_m2": 2.57, "asymmetry": 0.05, "isotope": "2H", "quadrupole_coupling_size_MHz": 0.177, "highest_NQR_line_MHz": 0.135}, "H16": {"Vzz_1e21_V_per_m2": 3.17, "asymmetry": 0.19, "isotope": "2H", "quadrupole_coupling_size_MHz": 0.219, "highest_NQR_line_MHz": 0.175}, "H17": {"Vzz_1e21_V_per_m2": 2.84, "asymmetry": 0.02, "isotope": "2H", "quadrupole_coupling_size_MHz": 0.197, "highest_NQR_line_MHz": 0.149}, "H18": {"Vzz_1e21_V_per_m2": 2.86, "asymmetry": 0.02, "isotope": "2H", "quadrupole_coupling_size_MHz": 0.197, "highest_NQR_line_MHz": 0.149}, "H19": {"Vzz_1e21_V_per_m2": 2.79, "asymmetry": 0.03, "isotope": "2H", "quadrupole_coupling_size_MHz": 0.193, "highest_NQR_line_MHz": 0.146}, "P": {"Vzz_1e21_V_per_m2": 10.2, "asymmetry": 0.26}, "O1": {"Vzz_1e21_V_per_m2": -14.0, "asymmetry": 0.16, "isotope": "17O", "quadrupole_coupling_size_MHz": 8.65, "highest_NQR_line_MHz": 2.58}, "O2": {"Vzz_1e21_V_per_m2": 11.4, "asymmetry": 0.11, "isotope": "17O", "quadrupole_coupling_size_MHz": 7.06, "highest_NQR_line_MHz": 2.11}, "O3": {"Vzz_1e21_V_per_m2": 11.4, "asymmetry": 0.11, "isotope": "17O", "quadrupole_coupling_size_MHz": 7.06, "highest_NQR_line_MHz": 2.11}, "O4": {"Vzz_1e21_V_per_m2": -14.0, "asymmetry": 0.16, "isotope": "17O", "quadrupole_coupling_size_MHz": 8.69, "highest_NQR_line_MHz": 2.59}, "N1": {"Vzz_1e21_V_per_m2": -9.24, "asymmetry": 0.3, "Vzz_axis": "at 82° to the line to its nearest atom, an H", "isotope": "14N", "quadrupole_coupling_size_MHz": 4.56, "highest_NQR_line_MHz": 3.77}, "N2": {"Vzz_1e21_V_per_m2": -9.13, "asymmetry": 0.3, "Vzz_axis": "at 81° to the line to its nearest atom, an H", "isotope": "14N", "quadrupole_coupling_size_MHz": 4.51, "highest_NQR_line_MHz": 3.72}}}, "ground_state": {"method": "r²SCAN+rVV10", "program": "dft", "energy_above_hull_meV_per_atom": 173, "magnetic_order": "none"}, "notes_on_the_results": {"notes": ["By Löwdin's projections, N1's p orbital along the axis of Vzz holds 1.76 electrons, and the two across it 1.28 each on average; N2's p orbital along the axis of Vzz holds 1.76 electrons, and the two across it 1.28 each on average. These counts move charge from anions to cations, so they compare only between sites with like neighbours, and to about 0.03 electron. In our tests such counts followed large changes of a gradient, but not always those of about 10%.", "Where the asymmetry is near 1, Vzz's sign and axis say little.", "The remaining notes are on the crystal's structure and ground state.", "Its volume ends 8% smaller than in the measured structure from which it began. The calculation leaves out thermal and zero-point expansion."]}, "run_times": {"this_property": ["r²SCAN+rVV10 single point with electric field gradients (72 atoms, 72 k-points): 29 s on 16 vCPUs (AMD EPYC).", "r²SCAN+rVV10 single point (72 atoms, 72 k-points): 56 s on 16 vCPUs (AMD EPYC).", "Together these used 23 vCPU-minutes."]}}